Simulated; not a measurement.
{"material": "amorphous Ge₄₀In₁₇Te₄₃", "family": "infrared chalcogenide glasses", "design": {"base": "Te", "second": "Ge", "second_percent": 40, "third": "In", "third_percent": 17, "fourth": null, "fourth_percent": 0}, "nominal_atomic_percent": {"Ge": 40.0, "In": 17.0, "Te": 43.0}, "method": "One cell of this glass, which learned potentials quenched from the melt and DFT then relaxed. One cell's values scatter about the glass's. The melts were cooled under a load, which was chosen to bring six trial glasses near their measured densities. So fast a quench leaves more disorder than a real glass has, and the composition may really crystallise or unmix. The cells were relaxed in r²SCAN+rVV10 at one k-point, without spin, first by VASP and then more tightly by our DFT code, which moved this cell's atoms by up to 1.12 Å. The density, the neighbours, the spectrum and HSE06's levels are our DFT code's, of the cells as it left them. The moduli, the formation energy and any dielectric constant are VASP's, of the cells as VASP had left them. A cell counts as relaxed if no force is over 0.15 eV/Å. A learned potential proposes how the ions follow a strain or a field, and directions in which it slides are pinned. That can leave one cell's modulus a fifth too high. The moduli are Voigt's averages, an upper bound. Neighbours are counted within 0.4 Å of the sum of their covalent radii but not across four-membered rings, and their means are over the atoms. The mean bond length averages each kind of bond's median. The formation energy is from the elements' crystals and molecules, whose runs had their own cutoff and k-meshes, with no correction. The electrons' responses are plain r²SCAN's. The spectrum is our DFT code's, of independent electrons on a 2×2×2 mesh, with the empty bands raised by HSE06's shift. Tauc's line is fitted where α is 100,000 to 400,000 per cm. The index is at 1550 nm, from that spectrum alone. The index leaves out the defects' absorption, below the Tauc gap or under 0.25 eV in r²SCAN. A nearly gapless cell's index can be a fifth from the others'. In plain r²SCAN this cell's gap is 0.33 eV at Γ, but 0.04 eV on the spectrum's mesh, so a gap at Γ overstates its band gap.", "check_against_measurements": {"summary": "Against measurements on chalcogenide films and glasses, this method's mean error, and its root-mean-square error in a change, were: density 3% low and 4% (32 cases, and 1 with no value); Young's modulus 14% low and 20% (32 cases); index 7% high and 11% (18 cases); dielectric constant κ 4% high and 24% (8 cases, and 2 with no value); Tauc gap 22% low and 29% (27 cases). Over amorphous materials of all sorts, they were 1% high and 2% for 50 bond lengths, and 1% high and 13% for 53 coordination numbers. Between like materials the Tauc gap did no better than predicting no change. There were too few cases to judge dielectric constant κ. No formation energy or thermal conductivity was compared. The check didn't have our DFT code's relaxation, spectra and levels, so the errors with those are untested.", "properties": {"density": {"bar": "met", "least_change_taken_as_resolved": "10%"}, "Young's modulus": {"bar": "missed, with an error in a change of 20%, against a bar of 13% and 44% for predicting no change", "least_change_taken_as_resolved": "22%"}, "refractive index": {"bar": "missed, with an error in a change of 11%, against a bar of 3.5% and 22% for predicting no change", "least_change_taken_as_resolved": "13%"}, "mean bond length": {"bar": "missed, with an error in a change of 2.7% among films, against a bar of 2% and 22% for predicting no change", "least_change_taken_as_resolved": "4%"}, "mean coordination number": {"bar": "missed, with an error in a change of 13% (15% among films), against a bar of 10% and 69% for predicting no change", "least_change_taken_as_resolved": "17%"}}, "failed": {"Tauc gap, between like materials": "an error in a change of 29%, against a bar of 9% and 24% for predicting no change"}}, "atoms_in_the_cell": {"Ge": 39, "In": 16, "Te": 42}, "density_g_per_cm3": 5.798, "youngs_modulus_gpa": null, "mean_coordination": 3.423, "mean_bond_length_angstrom": 2.751, "formation_energy_ev_per_atom": -0.033, "refractive_index": 4.582, "bulk_modulus_gpa": null, "shear_modulus_gpa": null, "hse06_gap_between_levels_at_gamma_ev": 0.428, "failures": ["It gave no response to a field. As VASP had left it, its gap in r²SCAN is under 0.25 eV on the spectrum's finer mesh, which is too narrow for a finite field, and its response is left out."], "structure_from_the_learned_potential": {"cubic_cell_side_angstrom": 14.189, "positions_angstrom": {"Ge": [[12.533, 4.24, 13.633], [7.036, 2.342, 2.469], [7.332, 3.997, 6.377], [12.849, 9.747, 2.414], [7.276, 9.986, 9.769], [1.697, 10.537, 12.499], [4.855, 13.277, 9.664], [12.629, 0.414, 6.859], [13.504, 14.054, 2.778], [13.692, 4.358, 11.163], [2.641, 0.807, 4.784], [0.56, 6.734, 2.199], [7.635, 8.401, 4.594], [6.733, 7.534, 6.734], [8.376, 11.395, 0.371], [3.294, 6.439, 5.51], [14.139, 0.041, 12.936], [8.637, 7.047, 8.223], [10.427, 7.752, 13.695], [4.483, 13.263, 13.78], [8.624, 13.519, 4.733], [6.102, 11.44, 13.423], [13.447, 5.425, 3.967], [3.716, 5.65, 13.012], [13.118, 13.043, 10.539], [5.21, 1.401, 10.594], [5.35, 2.862, 0.693], [5.491, 1.202, 13.065], [4.671, 7.959, 12.588], [8.205, 5.855, 10.399], [9.517, 9.219, 9.097], [9.549, 2.644, 2.737], [9.836, 9.563, 4.923], [6.466, 11.946, 11.011], [2.836, 5.945, 1.268], [10.216, 5.232, 13.992], [11.646, 1.46, 1.92], [5.264, 5.511, 6.857], [10.832, 11.083, 3.188]], "In": [[2.025, 6.995, 9.171], [6.145, 1.639, 6.607], [10.89, 9.299, 11.45], [8.526, 13.64, 11.153], [5.226, 11.527, 6.106], [1.25, 1.052, 1.001], [13.652, 9.706, 11.315], [8.59, 3.608, 12.3], [12.881, 9.191, 7.244], [7.291, 6.536, 2.629], [11.029, 2.879, 10.54], [1.936, 10.858, 0.903], [3.345, 3.113, 9.871], [11.751, 3.028, 7.653], [2.478, 13.28, 8.307], [12.337, 6.712, 8.454]], "Te": [[6.517, 10.639, 3.82], [6.22, 0.288, 3.868], [7.522, 2.138, 9.713], [13.043, 7.936, 0.382], [1.571, 2.911, 12.009], [4.195, 7.394, 3.13], [3.099, 3.311, 1.972], [9.58, 13.199, 2.134], [11.684, 1.626, 13.418], [3.441, 9.452, 10.844], [6.777, 13.248, 7.703], [5.347, 9.333, 8.044], [0.181, 0.685, 9.01], [12.654, 12.369, 4.688], [13.452, 12.158, 0.484], [9.995, 5.26, 2.515], [10.786, 13.994, 9.5], [0.247, 10.98, 8.803], [9.718, 1.862, 5.224], [13.476, 3.53, 1.901], [1.973, 8.418, 6.749], [4.95, 9.469, 0.522], [8.962, 8.973, 1.376], [10.885, 6.142, 10.882], [2.48, 13.049, 12.001], [10.351, 10.867, 7.216], [0.149, 4.696, 8.341], [0.68, 6.856, 11.635], [3.347, 1.892, 7.217], [7.288, 8.12, 11.726], [8.031, 0.944, 13.617], [3.351, 13.114, 1.925], [1.631, 4.541, 5.007], [2.528, 12.327, 5.613], [12.088, 8.175, 4.559], [1.27, 9.224, 3.139], [10.304, 5.67, 6.724], [6.111, 4.249, 4.017], [4.559, 5.671, 9.472], [10.202, 11.812, 12.766], [6.288, 5.157, 14.031], [0.029, 1.562, 5.018]]}}, "structure_relaxed_by_dft": {"cubic_cell_side_angstrom": 14.215, "positions_angstrom": {"Ge": [[12.537, 4.115, 13.665], [7.191, 2.416, 2.551], [7.3, 3.828, 6.624], [12.968, 10.003, 2.375], [7.267, 9.981, 9.774], [1.566, 10.5, 12.461], [4.831, 13.349, 9.607], [12.404, 0.047, 6.701], [13.95, 13.992, 2.684], [13.733, 4.21, 11.233], [1.527, 2.175, 4.637], [0.511, 6.832, 2.064], [7.688, 8.335, 4.561], [6.693, 7.517, 6.702], [8.465, 11.586, 0.583], [3.333, 6.413, 5.488], [0.226, 0.245, 12.956], [8.541, 6.969, 8.242], [10.451, 7.689, 13.709], [4.505, 13.227, 13.726], [8.688, 13.692, 4.929], [6.238, 11.485, 13.41], [13.162, 5.542, 3.608], [3.827, 5.653, 13.081], [13.135, 12.918, 10.403], [5.271, 1.449, 10.584], [5.495, 2.828, 0.735], [5.472, 1.189, 13.07], [4.636, 7.99, 12.538], [7.958, 5.666, 10.342], [9.482, 9.11, 9.139], [9.763, 2.64, 2.906], [9.853, 9.624, 4.862], [6.359, 11.914, 10.976], [2.805, 5.944, 1.251], [10.275, 5.137, 14.062], [11.984, 1.404, 2.268], [5.242, 5.469, 6.907], [11.144, 11.419, 3.53]], "In": [[1.947, 6.94, 9.167], [5.861, 1.588, 6.381], [10.763, 9.256, 11.511], [8.559, 13.457, 11.215], [5.36, 11.527, 6.138], [1.616, 1.037, 1.027], [13.573, 9.506, 11.245], [9.057, 3.118, 12.44], [12.781, 9.186, 7.333], [7.187, 6.53, 2.573], [11.473, 2.392, 10.563], [2.154, 10.722, 0.823], [3.334, 3.097, 9.748], [11.489, 3.242, 7.693], [2.588, 13.473, 8.021], [12.248, 6.722, 8.599]], "Te": [[6.606, 10.618, 3.834], [6.309, 0.268, 3.773], [7.723, 2.15, 9.924], [13.037, 8.188, 0.348], [1.644, 2.762, 11.989], [4.203, 7.397, 3.091], [3.253, 3.316, 2.02], [9.945, 13.565, 2.503], [11.674, 1.555, 13.681], [3.36, 9.494, 10.819], [6.802, 13.403, 7.709], [5.38, 9.337, 8.029], [0.069, 0.519, 8.729], [13.384, 12.417, 4.845], [13.649, 12.31, 0.649], [9.975, 5.319, 2.561], [10.724, 13.819, 9.424], [0.238, 10.908, 8.808], [9.464, 2.079, 5.527], [13.805, 3.624, 1.71], [2.023, 8.384, 6.725], [4.985, 9.492, 0.441], [9.118, 9.002, 1.348], [10.683, 5.715, 10.802], [2.47, 13.029, 11.942], [10.271, 10.782, 7.266], [0.048, 4.686, 8.465], [0.682, 6.816, 11.695], [3.064, 2.054, 7.029], [7.231, 8.111, 11.694], [7.954, 0.679, 13.735], [3.489, 13.047, 1.891], [1.252, 4.871, 5.062], [2.794, 12.324, 5.493], [12.21, 8.327, 4.622], [1.316, 9.241, 3.101], [10.296, 5.843, 6.613], [6.181, 4.268, 4.178], [4.519, 5.691, 9.533], [10.319, 11.755, 12.877], [6.364, 5.165, 14.051], [13.017, 2.258, 5.218]]}}, "structure_as_vasp_had_left_it": {"cubic_cell_side_angstrom": 14.204, "positions_angstrom": {"Ge": [[12.578, 4.09, 13.689], [7.196, 2.451, 2.454], [7.343, 3.955, 6.566], [13.006, 9.989, 2.533], [7.25, 9.986, 9.71], [1.575, 10.541, 12.432], [4.754, 13.316, 9.673], [12.228, 0.254, 6.76], [13.795, 13.871, 2.767], [13.728, 4.31, 11.299], [1.968, 1.15, 4.675], [0.55, 6.79, 2.188], [7.614, 8.403, 4.555], [6.692, 7.534, 6.694], [8.414, 11.469, 0.565], [3.257, 6.434, 5.52], [0.129, 0.239, 13.038], [8.563, 6.985, 8.209], [10.601, 7.593, 13.693], [4.484, 13.297, 13.746], [8.655, 13.698, 4.89], [6.185, 11.518, 13.416], [13.385, 5.459, 3.901], [3.845, 5.677, 13.082], [13.095, 12.914, 10.509], [5.153, 1.469, 10.562], [5.51, 2.928, 0.64], [5.49, 1.242, 13.026], [4.65, 8.005, 12.489], [7.923, 5.67, 10.292], [9.488, 9.137, 9.097], [9.753, 2.621, 2.907], [9.774, 9.632, 4.885], [6.34, 11.886, 10.965], [2.83, 5.947, 1.279], [10.286, 5.085, 14.041], [11.915, 1.372, 2.24], [5.21, 5.515, 6.852], [10.865, 11.269, 3.256]], "In": [[2.017, 7.082, 9.215], [5.927, 1.688, 6.407], [10.768, 9.21, 11.505], [8.496, 13.477, 11.175], [5.16, 11.657, 6.036], [1.522, 1.037, 1.161], [13.562, 9.505, 11.257], [9.112, 3.09, 12.275], [12.693, 9.241, 7.331], [7.499, 6.53, 2.561], [11.52, 2.449, 10.48], [2.106, 10.709, 0.826], [3.123, 3.118, 9.844], [11.861, 3.203, 7.581], [2.496, 13.53, 8.148], [12.255, 6.749, 8.595]], "Te": [[6.529, 10.688, 3.81], [6.269, 0.364, 3.74], [7.586, 2.091, 9.81], [13.125, 8.22, 0.443], [1.559, 2.826, 12.201], [4.243, 7.306, 3.172], [3.306, 3.349, 1.991], [9.75, 13.55, 2.391], [11.711, 1.499, 13.69], [3.374, 9.542, 10.774], [6.677, 13.405, 7.664], [5.345, 9.394, 7.935], [14.186, 0.574, 8.844], [12.871, 12.31, 4.82], [13.592, 12.243, 0.635], [10.19, 5.262, 2.594], [10.71, 13.774, 9.457], [0.202, 10.945, 8.818], [9.602, 2.042, 5.489], [13.73, 3.601, 1.84], [1.949, 8.458, 6.712], [4.977, 9.479, 0.423], [9.068, 8.832, 1.249], [10.665, 5.717, 10.779], [2.48, 13.083, 11.953], [10.167, 10.882, 7.209], [0.134, 4.821, 8.338], [0.745, 6.853, 11.76], [3.131, 2.045, 7.062], [7.237, 8.108, 11.626], [7.96, 0.687, 13.678], [3.465, 13.016, 1.917], [1.627, 4.577, 4.831], [2.449, 12.502, 5.474], [12.096, 8.295, 4.615], [1.404, 9.214, 3.158], [10.323, 5.818, 6.612], [6.27, 4.362, 4.079], [4.515, 5.667, 9.487], [10.263, 11.707, 12.867], [6.438, 5.277, 14.051], [13.538, 1.981, 5.132]]}}, "notes_on_the_results": {"why_null": "Values of youngs_modulus_gpa, bulk_modulus_gpa and shear_modulus_gpa that aren't known to be sound are left out."}, "run_times": ["melt and quench on a learned NEP in LAMMPS, and an anneal on PET-MAD-S 1.6, 6 runs (97 to 103 atoms): 791 to 847 s each on 4 vCPUs (Intel Xeon).", "r²SCAN+rVV10 relaxation in our DFT code, 6 runs (97 to 103 atoms): 145 to 510 s each on 8 vCPUs (AMD EPYC, Intel Xeon).", "r²SCAN optical spectrum and HSE06 levels in our DFT code, 6 runs (97 to 103 atoms): 96 to 199 s each on 16 vCPUs (AMD EPYC, Intel Xeon)."]}